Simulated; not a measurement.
{"formula": "Sr2CeCrO6", "space_group": "P2_1/c", "property": "orbital make-up of the electronic states", "method": {"name": "r²SCAN+U (U = 1 eV on Ce and 1 eV on Cr), with Löwdin's projections of the states", "program": "dft", "known_error": "We haven't tested it with a U on an f shell, and without a U another choice of orbitals often changes a share by 10 to 60% of itself, and typically moves a centre by 0.1 eV, or by 0.3 for an early metal's d and 0.7 for a metal's p."}, "notes": ["The DFT code projects the states on free atoms' orbitals, made orthogonal by Löwdin's method, and our own script averages over energy, so counts and shares are approximate.", "A shell's centre is the mean energy of the middle 80% of its filled states, over all its element's atoms, and its marks are the means around their 10% and 90% points. Its count includes its share of the bonds, so a formally empty shell has one too.", "What a shell has below the lowest energy that is counted, as in the 2s bands of N, O and F, is left out, so its count can be short.", "Energies are from the valence-band top, and states are counted down to −12 eV. A shell may have gaps between its marks, so its centre is a mean and needn't be a level. Weight in a distant band can pull a mark far out, and the centre too.", "The U lowers the filled states of the shell that it acts on and raises the empty ones, so these figures depend on its size.", "The shares of the highest filled and the lowest empty state are means over any states that are degenerate with them. Those within 0.3 eV can differ, since a flatter band nearby can outweigh that state.", "The rest of the states lies in shells that aren't named, such as most elements' outer s, or in no orbital, as between the atoms. Most metals' empty p shells aren't projected on, so their neighbours' counts and shares take in part of that weight.", "The empty d shell of Sr is projected on for the shares, and not for the counts.", "The d shells of Sr and Ce are wide enough to take in part of the neighbours' states, so their weight in the filled states can be too high.", "These states are calculated without spin–orbit coupling, which would split Ce 4f.", "The remaining notes are on the crystal's structure and ground state.", "r²SCAN+U can choose the wrong magnetic order, or give one to a crystal that really has none."], "caution": "The crystal's structure or ground state is in some doubt; see the notes after the results.", "structure": {"cell": {"a": 5.79, "b": 5.774, "c": 9.939, "beta": 125.34}, "sites": [["Sr", "4e", 0.2595, 0.0269, 0.7515], ["Ce", "2a", 0, 0, 0], ["Cr", "2d", 0.5, 0, 0.5], ["O", "4e", 0.2012, 0.0138, 0.2713], ["O", "4e", 0.2732, 0.7104, 0.0383], ["O", "4e", 0.3389, 0.2408, 0.0379]], "relaxed_in": "r²SCAN+U (U = 1 eV on Ce and 1 eV on Cr)", "starting_structure": "a calculated one from the Alexandria database"}, "values": {"filled_shells": {"Ce 5d": {"electrons_per_atom": 1.6, "centre_eV": -3.18, "lower_mark_eV": -4.5, "upper_mark_eV": -1.6}, "Ce 4f": {"electrons_per_atom": 0.9, "centre_eV": -1.79, "lower_mark_eV": -3.3, "upper_mark_eV": -0.8}, "Cr 3d": {"electrons_per_atom": 3.9, "centre_eV": -3.0, "lower_mark_eV": -4.5, "upper_mark_eV": -0.3}, "O 2p": {"electrons_per_atom": 4.9, "centre_eV": -2.39, "lower_mark_eV": -4.2, "upper_mark_eV": -1.0}}, "shares_within_0.3_eV_of_the_valence_band_top_percent": {"Cr 3d": 47, "O 2p": 43, "Ce 4f": 3, "Sr 4d": 3, "Ce 5d": 1, "the rest": 3}, "shares_within_0.3_eV_of_the_conduction_band_bottom_percent": {"Cr 3d": 65, "O 2p": 23, "Ce 4f": 5, "Sr 4d": 2, "Ce 5d": 2, "the rest": 3}, "shares_of_the_highest_filled_state_percent": {"O 2p": 47, "Cr 3d": 47, "Sr 4d": 3, "the rest": 3}, "shares_of_the_lowest_empty_state_percent": {"Cr 3d": 67, "O 2p": 19, "Ce 4f": 6, "Sr 4d": 4, "Ce 5d": 2, "the rest": 3}, "other_spins_edge_below_the_valence_band_top_eV": 0.71, "other_spins_edge_above_the_conduction_band_bottom_eV": 1.14, "top_and_bottom_have_opposite_spins": false}, "ground_state": {"method": "r²SCAN+U", "program": "dft", "energy_above_hull_meV_per_atom": 71, "magnetic_order": "ferromagnetic"}, "notes_on_the_results": {"notes": ["The remaining notes are on the crystal's structure and ground state.", "Learned potentials relaxed some other structures of this formula and put them higher, and DFT didn't calculate them, so one may still be lower.", "The electrons with a U may settle in several states, and this is the lowest that a search found in this cell.", "In our tests on oxides of tetravalent or pentavalent Cr, so narrow a gap in r²SCAN with a U was typically a quarter of HSE06's. So it may be several times too narrow, though the only one that we could set against measurement was too wide."]}, "run_times": {"this_property": ["r²SCAN+U single point with density of states, 2 runs (20 atoms, 100 k-points, 700-point k-mesh for the density of states, spin-polarised): 2.6 to 3.0 min each on 16 vCPUs (Intel Xeon).", "Of these, the runs added for the analysis of the shells (methods run: r²SCAN+U) used 42 vCPU-minutes.", "Of these, the runs added for the analysis of the band edges (methods run: r²SCAN+U) used 49 vCPU-minutes.", "A calculation may also rest on runs that weren't added for it."]}}